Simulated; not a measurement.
{"formula": "FrPu2Cl7", "space_group": "Cmmm", "property": "relaxed structure and formation energy", "method": {"name": "r²SCAN+rVV10", "program": "dft", "known_error": "On compounds of Pa to Cm in our tests, with or without rVV10, it missed over 50 measured formation enthalpies by 0.07 to 0.08 eV per atom and 147 volumes by 2.2% on average."}, "notes": ["DFT took every step of the relaxation. No distortion of lower symmetry was looked for, except any that an order of spins or orbitals brings, so the crystal may be unstable against one.", "The values with spin–orbit coupling rest on a further run, with no atom moved and the spins started along c. All the others leave it out. With Pa to Cm we haven't tested the coupling's effect on the formation energy against measurement, and it can differ much between functionals and between programs.", "The hull is built from a list of measured and predicted phases of these elements, in the same method. Most of those were relaxed by a learned potential and then loosely by DFT, which in a few left the potential's cell as it was.", "The density takes Pu's mass number as 244.", "A label such as Cl1 counts that element's sites, in the structure's order.", "Our list of phases has no other structure of this formula, so none was compared.", "Nearly all the compounds of Fr from which the hull is built are copies of like elements' compounds, so a missing competing phase is likelier than usual.", "A partly filled 5f shell has several states in r²SCAN, and a calculation can end in one that is up to 0.1 eV per atom above the lowest, with another gap and another ranking of the magnetic orders.", "The moments on plutonium are the spins alone, without the orbital moment, which opposes the spin and is usually as large or larger. The real moments on plutonium, and their order, may be quite different, or they may vanish. With five 5f electrons plutonium's real moment is about 1 μB at most, and with six it is zero, so a larger spin here doesn't mean a larger real moment.", "Francium and plutonium have no stable isotopes, so this crystal is radioactive.", "Its gap is called direct or indirect in the zone of the magnetic cell, which is twice as large as the crystal's primitive cell and folds its bands. r²SCAN puts the filled 5f levels of plutonium too high and the empty ones too low, so the real gap may be much wider than r²SCAN's, as it was by 1.5 to 2 eV in our tests of three dioxides.", "With spin–orbit coupling a gap in r²SCAN+rVV10 is usually too narrow, so it needn't be nearer the real one than the gap without.", "r²SCAN+rVV10 can choose the wrong magnetic order, or give one to a crystal that really has none."], "values": {"formation_energy_eV_per_atom": -2.456, "energy_above_hull_meV_per_atom": 25, "band_gap_eV": 0.99, "gap_is_direct": false, "least_direct_gap_eV": 1.03, "density_g_per_cm3": 4.85, "volume_Å3_per_atom": 32.86, "magnetic_order": "antiferromagnetic", "kind_of_order_is_decided_in_this_method": true, "net_moment_μB_per_formula_unit": 0.0, "formation_energy_with_spin_orbit_eV_per_atom": -2.433, "band_gap_with_spin_orbit_eV": 0.72, "dimensions_of_bonding": 3, "is_polar": false, "nearest_neighbours_Å": {"Pu–Cl": 2.72, "Fr–Cl": 3.72}, "neighbours": {"Fr": "10 Cl (8 at 3.72 and 2 at 4.08 Å)", "Pu": "7 Cl at 2.72 to 2.82 Å [PuCl₇ pentagonal bipyramid]", "Cl1": "2 Pu at 2.75 Å (180° apart)", "Cl2": "2 Pu at 2.72 Å (172° apart) and 1 Fr at 4.08 Å", "Cl3": "2 Pu at 2.81 and 2.82 Å (109° apart) and 2 Fr at 3.72 Å"}, "lowest_mixture_of_other_formulas": [{"formula": "PuCl3", "space_group": "P6_3/m", "share_of_atoms": 0.6, "formation_energy_eV_per_atom": -2.514, "structure_is_from": "the Materials Project"}, {"formula": "Fr2PuCl5", "space_group": "Pnma", "share_of_atoms": 0.4, "formation_energy_eV_per_atom": -2.43, "structure_is_by_analogy": true}], "energy_above_that_mixture_meV_per_atom": 25}, "structure": {"cell": {"a": 8.637, "b": 14.04, "c": 5.42}, "sites": [["Fr", "2a", 0, 0, 0], ["Pu", "4j", 0, 0.3044, 0.5], ["Cl", "2c", 0.5, 0, 0.5], ["Cl", "4i", 0, 0.2903, 0], ["Cl", "8q", 0.1877, 0.14, 0.5]], "relaxed_in": "r²SCAN+rVV10", "before_relaxation": {"source": "a guess, made by putting other elements into another crystal's structure, with its cell estimated from like compounds, by learned potentials and a fit to DFT's volumes", "space_group": "Cmmm", "cell": {"a": 8.733, "b": 14.2, "c": 5.488}, "sites": [["Fr", "2a", 0, 0, 0], ["Pu", "4j", 0, 0.3048, 0.5], ["Cl", "2c", 0.5, 0, 0.5], ["Cl", "4i", 0, 0.2928, 0], ["Cl", "8q", 0.188, 0.1407, 0.5]]}}, "notes_on_the_results": {"notes": ["Through its 7 Cl, Pu shares edges with 2 Pu, and corners with 3 Pu. That count leaves out Fr.", "The formation energy is relative to bcc Fr (a calculated form, as the solid has never been made), distorted δ-Pu (not its usual form, antiferromagnetic in r²SCAN+rVV10, unlike the real metal) and Cl₂ molecules.", "The relaxed crystal is itself among the listed phases, one built by analogy with a form of CsPu₂Cl₇."]}, "run_times": {"relaxation_and_ground_state": ["r²SCAN+rVV10 single point, 8 runs (10 atoms, spin-polarised): from 24 s (45 k-points, light settings) to 1.7 min (32 k-points) on 4 vCPUs, summing to 9.0 min.", "r²SCAN+rVV10 single point, 14 runs (spin-polarised): from 13 s (20 atoms, 24 k-points, light settings) to 2.2 min (20 atoms, 96 k-points) on 16 vCPUs, summing to 12 min.", "r²SCAN+rVV10 relaxation (10 atoms, 60 k-points, spin-polarised, 6 steps): 2.2 min on 16 vCPUs (Intel Xeon).", "r²SCAN+rVV10 single point with band energies, 3 runs (20 atoms, spin-polarised): from 92 s (96 k-points, bands at 84 k-points) to 3.1 min (96 k-points, bands at 24 k-points) on 16 vCPUs, summing to 6.2 min.", "r²SCAN+rVV10+SOC single point with band energies, 2 runs (20 atoms, 24 k-points): 8.8 min (bands at 11 k-points) and 32 min (with a search for the band edges over many further k-points) on 16 vCPUs (AMD EPYC).", "Together these used 17 vCPU-hours."]}}